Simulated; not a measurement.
{"material": "amorphous Si₅₁Sr₃₀Zr₁₉ oxynitride with 19% N", "nominal_atomic_percent": {"N": 11.56, "O": 49.27, "Si": 19.98, "Sr": 11.75, "Zr": 7.44}, "how_its_cells_were_made": "The learned potential PET-MAD-S 1.6 cooled 6 melts of about 102 atoms (starting temperature 3800 to 4400 K) at 83 to 97 K/ps, with its pressure corrected to DFT's, to 45% of their starting temperature, and then to 300 K in a few ps. VASP, in r²SCAN+rVV10 without spin, then relaxed each glass's atoms and volume at 0 K. Springs kept the hot anions from pairing. So fast a quench leaves more disorder than a real glass has, and the composition may really crystallise or unmix.", "cell": "Number 6 of 6. One cell's values scatter about the glass's.", "atoms_in_the_cell": {"N": 12, "O": 50, "Si": 20, "Sr": 12, "Zr": 8}, "structure": {"method": "A learned potential's quench, last relaxed in r²SCAN+rVV10 by our DFT code.", "cubic_cell_side_angstrom": 11.329, "positions_angstrom": {"N": [[5.66, 10.83, 10.02], [9.96, 5.86, 3.56], [1.73, 5.59, 8.62], [3.56, 1.56, 5.8], [9.72, 0.96, 7.33], [7.56, 8.77, 9.46], [10.1, 10.2, 4.88], [10.72, 3.14, 9.43], [1.81, 10.2, 0.25], [5.29, 1.36, 3.4], [1.11, 1.21, 7.19], [1.65, 4.05, 0.07]], "O": [[10.14, 8.62, 2.52], [1.03, 9.56, 3.44], [7.5, 5.56, 2.32], [8.37, 3.74, 6.12], [6.92, 1.17, 7.35], [5.46, 10.1, 2.33], [10.89, 5.91, 10.35], [10.33, 8.1, 8.41], [1.37, 5.72, 3.92], [3.09, 1.33, 0.58], [8.21, 0.15, 9.37], [10.87, 10.55, 9.53], [7.95, 10.13, 7.08], [10.19, 2.28, 4.7], [1.93, 0.84, 9.61], [11.23, 7.72, 4.85], [7.16, 7.61, 6.93], [8.44, 7.01, 0.4], [1.91, 10.58, 5.86], [3.44, 3.93, 7.32], [7.82, 10.59, 0.45], [10.32, 8.41, 10.94], [2.7, 6.11, 6.09], [5.46, 3.31, 5.73], [5.65, 3.17, 9.9], [0.71, 0.95, 3.89], [11.09, 5.59, 6.18], [6.69, 5.34, 10.99], [4.05, 5.21, 10.61], [3.8, 0.01, 7.78], [8.34, 3.55, 3.46], [8.97, 5.59, 8.46], [3.5, 9.37, 9.35], [4.15, 6.16, 3.82], [5.81, 7.28, 1.14], [7.72, 1.42, 4.8], [0.14, 2.97, 2.37], [5.23, 3.6, 1.12], [3.06, 7.74, 11.2], [1.24, 8.45, 9.5], [5.48, 10.55, 4.96], [3.13, 3.94, 4.65], [3.01, 8.54, 4.75], [9.69, 0.93, 2.43], [5.48, 9.34, 7.77], [4.35, 6.45, 7.92], [3.22, 10.87, 3.48], [9.73, 4.72, 1.23], [0.36, 1.26, 0.15], [0.98, 6.75, 1.18]], "Si": [[8.25, 0.27, 7.72], [7.29, 10.39, 10.27], [3.85, 3.17, 5.94], [4.88, 11.06, 3.47], [7.05, 6.34, 0.95], [7.11, 8.95, 7.8], [11.26, 6.07, 4.61], [8.62, 2.74, 4.91], [2.86, 5.58, 4.54], [10.82, 1.76, 3.19], [3.09, 5.53, 7.62], [11.04, 8.98, 9.59], [2.6, 0.56, 6.75], [1.87, 0.51, 11.21], [8.99, 4.83, 2.68], [2.41, 9.09, 10.54], [10.86, 9.08, 3.94], [2.29, 9.9, 4.38], [5.36, 4.3, 11.02], [4.65, 10.39, 8.79]], "Sr": [[1.17, 7.96, 6.96], [3.16, 2.86, 9.64], [7.71, 3.23, 8.49], [5.73, 3.99, 3.34], [5.14, 7.43, 9.98], [2.63, 2.05, 2.88], [7.97, 10.73, 3.25], [10.35, 10.63, 0.78], [3.82, 8.18, 2.17], [4.92, 7.78, 5.88], [8.68, 6.1, 6.04], [5.54, 1.05, 0.71]], "Zr": [[10.98, 0.49, 5.74], [5.79, 1.17, 5.57], [10.46, 6.92, 1.32], [1.92, 5.9, 10.8], [8.95, 7.17, 9.71], [11.22, 3.34, 0.3], [11.27, 1.17, 8.86], [11.01, 4.93, 8.57]]}}, "density": {"method": "The volume that VASP's r²SCAN+rVV10 gave after the learned potential's quench.", "known_error": "It was 4% from the measured density (root mean square) in 45 oxide glasses and dense films.", "g_per_cm3": 3.78}, "thermal_conductivity": {"method": "Calculated by the harmonic theory of Allen and Feldman, in r²SCAN+rVV10 without spin, by our plane-wave PAW DFT code. That relaxed the cell's atoms again at its volume, to 0.003 eV/Å, and found its force constants by perturbation theory, at 500 eV and Γ. They were interpolated to 4×4×4 wavevectors, with the long-ranged forces of the Born charges. A mode's diffusivity sums its couplings to the others by the heat flux, and we gave that sum's delta function a Gaussian's standard deviation of 1.2 meV, which is four spacings of the lower half of the modes. The modes have Bose–Einstein statistics, and the structure is frozen at every temperature. Anharmonicity, the long free paths of sound waves, any electrons' heat and a film's interfaces are left out.", "known_error": "It usually reads low, and it failed its check on films. For about 55 bulk oxide glasses at room temperature, it gave a median 0.8 of the measured value, and 0.65 to 1.1 for eight in ten. About a quarter of those were measured as diffusivities, which we multiplied by our own heat capacities. For 19 oxide and nitride films the median was 0.8 too, but that range was 0.5 to 1.6, and it predicted the changes between one laboratory's films no better than assuming none. In–Zn and In–Ga–Zn oxides read 0.45 to 0.75, and no oxide of Hf or Zr could be checked. Other temperatures are nearly unchecked, and the cold values can be much lower still, as Si₃N₄'s was at 100 K.", "at_300_k_w_per_m_k": 0.64, "along_x_y_and_z_at_300_k_w_per_m_k": [0.702, 0.632, 0.585], "by_temperature_w_per_m_k": {"100 K": 0.37, "150 K": 0.478, "200 K": 0.55, "250 K": 0.601, "300 K": 0.64, "400 K": 0.691, "500 K": 0.722, "600 K": 0.742}}, "dielectric_response": {"method": "Perturbation theory in r²SCAN+rVV10 by our DFT code, on a shifted 2×2×2 mesh, with the ions' part from the harmonic modes at Γ. One soft mode can dominate that part in a cell.", "known_error": "These weren't themselves checked against measurements. In 356 oxide cells both constants were a median 2% above those of a method in VASP, whose static constant erred by about 25% against measured oxides. That one was 1.6 to 1.8 times too high for five of nine films with much La or Zr, and only 0.4 to 0.6 of the four highest measured constants, those of Nb₂O₅, SrTa₂O₆, LaLuO₃ and a bismuth borate.", "electronic_dielectric_constant": 3.27, "static_dielectric_constant": 12.7, "mean_born_charges_e": {"N": -2.42, "O": -1.97, "Si": 3.17, "Sr": 2.52, "Zr": 4.27}}, "run_times": ["r²SCAN+rVV10 relaxation, perturbation theory with a field and Allen–Feldman sums in our DFT code (102 atoms): 482 s on 16 vCPUs (AMD EPYC)."]}